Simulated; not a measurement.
{"series": "Ions by the loss of H from SnH2(NMe2)ₙ, in the gas", "what_changes": "the number of NMe2 ligands, n", "about": "These values are gathered from the members' own records, and the series may have further members that aren't given here. A pair of members is compared in the methods that have both. The methods disagree on it if two put it in opposite orders, each by more than any stated margin, and it's otherwise too close to tell if one is within that margin. Signs are counted likewise. A percentage is null where the mean size is within the margin. Agreement between methods doesn't show that they're right.", "quantities": [{"quantity": "the threshold at 0 K of dissociative attachment, with the electron on what is lost, in eV", "methods_and_checks": ["A threshold is the least energy that an electron has to bring for the parts at rest, with no barrier or resonance calculated, and a negative one means that the step gives out energy. Single points in PySCF, in a triple-zeta basis with diffuse functions (quadruple zeta for CCSD(T)), on ωB97X-D3(BJ) structures, with a shared spin–orbit shift and, unless the value is vertical, zero-point energy. A member may never have been made. Each ion has the lowest form that any start reached. Other isomers weren't searched for, and may lie lower. Thresholds of attachment aren't checked against measurements."], "members": [{"member": "e⁻ + SnH2 → SnH + H⁻", "ωB97M-V": 1.82, "PBE0-D3(BJ)": 1.91, "r²SCAN-D4": 1.84, "B2GP-PLYP-D3(BJ)": 1.99, "CCSD(T)": 1.86}, {"member": "e⁻ + SnH2(NMe2) → SnH(NMe2) + H⁻", "ωB97M-V": 0.73, "PBE0-D3(BJ)": 0.91, "r²SCAN-D4": 0.91, "B2GP-PLYP-D3(BJ)": 0.84, "CCSD(T)": 0.69}, {"member": "e⁻ + SnH2(NMe2)2 → SnH(NMe2)2 + H⁻", "ωB97M-V": 2.22, "PBE0-D3(BJ)": 2.21, "r²SCAN-D4": 2.01, "B2GP-PLYP-D3(BJ)": 2.35, "CCSD(T)": 2.27}], "agreement": {"margin": 0.05, "all methods": {"on_each_member's_sign": {"agree": 3, "disagree": 0}, "on_each_pair's_order": {"agree": 3, "disagree": 0}}, "PBE0-D3(BJ) against ωB97M-V": {"on_each_member's_sign": {"agree": 3, "disagree": 0}, "on_each_pair's_order": {"agree": 3, "disagree": 0}, "mean_difference": 0.0867, "mean_absolute_difference_as_percent_of_the_mean_size": 5.9, "mean_absolute_difference_in_changes_between_members_as_percent_of_their_mean_size": 12.8}, "r²SCAN-D4 against ωB97M-V": {"on_each_member's_sign": {"agree": 3, "disagree": 0}, "on_each_pair's_order": {"agree": 3, "disagree": 0}, "mean_difference": -0.00333, "mean_absolute_difference_as_percent_of_the_mean_size": 8.6, "mean_absolute_difference_in_changes_between_members_as_percent_of_their_mean_size": 26.2}, "B2GP-PLYP-D3(BJ) against ωB97M-V": {"on_each_member's_sign": {"agree": 3, "disagree": 0}, "on_each_pair's_order": {"agree": 3, "disagree": 0}, "mean_difference": 0.137, "mean_absolute_difference_as_percent_of_the_mean_size": 8.6, "mean_absolute_difference_in_changes_between_members_as_percent_of_their_mean_size": 4.0}, "CCSD(T) against ωB97M-V": {"on_each_member's_sign": {"agree": 3, "disagree": 0}, "on_each_pair's_order": {"agree": 3, "disagree": 0}, "mean_difference": 0.0167, "mean_absolute_difference_as_percent_of_the_mean_size": 2.7, "mean_absolute_difference_in_changes_between_members_as_percent_of_their_mean_size": 6.0}}}, {"quantity": "the threshold at 0 K of dissociative ionisation, in eV", "methods_and_checks": ["A threshold is the least energy that an electron has to bring for the parts at rest, with no barrier or resonance calculated, and a negative one means that the step gives out energy. Single points in PySCF, in a triple-zeta basis with diffuse functions (quadruple zeta for CCSD(T)), on ωB97X-D3(BJ) structures, with a shared spin–orbit shift and, unless the value is vertical, zero-point energy. A member may never have been made. Each ion has the lowest form that any start reached. Other isomers weren't searched for, and may lie lower. The check that follows covers only the members that are marked as within it. On 16 measured thresholds of dissociative ionisation (of halomethanes, three hydrides and three carbonyls), ωB97M-V is off by a mean of 0.25 eV (2.1%), which passes the limit of 3% that was set beforehand, as do its trends."], "members": [{"member": "e⁻ + SnH2 → SnH⁺ + H + 2 e⁻", "ωB97M-V": 9.85, "PBE0-D3(BJ)": 9.85, "r²SCAN-D4": 9.99, "B2GP-PLYP-D3(BJ)": 9.76, "CCSD(T)": 9.89}, {"member": "e⁻ + SnH2(NMe2) → SnH(NMe2)⁺ + H + 2 e⁻", "ωB97M-V": 9.22, "PBE0-D3(BJ)": 9.11, "r²SCAN-D4": 9.2, "B2GP-PLYP-D3(BJ)": 9.12, "CCSD(T)": 9.28}, {"member": "e⁻ + SnH2(NMe2)2 → SnH(NMe2)2⁺ + H + 2 e⁻", "ωB97M-V": 9.3, "PBE0-D3(BJ)": 9.14, "r²SCAN-D4": 9.17, "B2GP-PLYP-D3(BJ)": 9.1, "CCSD(T)": 9.24}], "agreement": {"margin": 0.05, "all methods": {"on_each_member's_sign": {"agree": 3, "disagree": 0}, "on_each_pair's_order": {"agree": 2, "disagree": 0, "too_close_to_tell": 1}}, "PBE0-D3(BJ) against ωB97M-V": {"on_each_member's_sign": {"agree": 3, "disagree": 0}, "on_each_pair's_order": {"agree": 2, "disagree": 0, "too_close_to_tell": 1}, "mean_difference": -0.09, "mean_absolute_difference_as_percent_of_the_mean_size": 1.0, "mean_absolute_difference_in_changes_between_members_as_percent_of_their_mean_size": 25.4}, "r²SCAN-D4 against ωB97M-V": {"on_each_member's_sign": {"agree": 3, "disagree": 0}, "on_each_pair's_order": {"agree": 2, "disagree": 0, "too_close_to_tell": 1}, "mean_difference": -0.00333, "mean_absolute_difference_as_percent_of_the_mean_size": 1.0, "mean_absolute_difference_in_changes_between_members_as_percent_of_their_mean_size": 42.9}, "B2GP-PLYP-D3(BJ) against ωB97M-V": {"on_each_member's_sign": {"agree": 3, "disagree": 0}, "on_each_pair's_order": {"agree": 2, "disagree": 0, "too_close_to_tell": 1}, "mean_difference": -0.13, "mean_absolute_difference_as_percent_of_the_mean_size": 1.4, "mean_absolute_difference_in_changes_between_members_as_percent_of_their_mean_size": 17.5}, "CCSD(T) against ωB97M-V": {"on_each_member's_sign": {"agree": 3, "disagree": 0}, "on_each_pair's_order": {"agree": 2, "disagree": 0, "too_close_to_tell": 1}, "mean_difference": 0.0133, "mean_absolute_difference_as_percent_of_the_mean_size": 0.6, "mean_absolute_difference_in_changes_between_members_as_percent_of_their_mean_size": 19.0}}}, {"quantity": "the threshold at 0 K of dissociative attachment, with the electron on what remains, in eV", "methods_and_checks": ["A threshold is the least energy that an electron has to bring for the parts at rest, with no barrier or resonance calculated, and a negative one means that the step gives out energy. Single points in PySCF, in a triple-zeta basis with diffuse functions (quadruple zeta for CCSD(T)), on ωB97X-D3(BJ) structures, with a shared spin–orbit shift and, unless the value is vertical, zero-point energy. A member may never have been made. Each ion has the lowest form that any start reached. Other isomers weren't searched for, and may lie lower. Thresholds of attachment aren't checked against measurements."], "members": [{"member": "e⁻ + SnH2 → SnH⁻ + H", "ωB97M-V": 1.5, "PBE0-D3(BJ)": 1.28, "r²SCAN-D4": 1.2, "B2GP-PLYP-D3(BJ)": 1.41, "CCSD(T)": 1.41}, {"member": "e⁻ + SnH2(NMe2) → SnH(NMe2)⁻ + H", "ωB97M-V": 0.89, "PBE0-D3(BJ)": 0.84, "r²SCAN-D4": 0.89, "B2GP-PLYP-D3(BJ)": 0.82, "CCSD(T)": 0.83}, {"member": "e⁻ + SnH2(NMe2)2 → SnH(NMe2)2⁻ + H", "ωB97M-V": 0.92, "PBE0-D3(BJ)": 0.87, "r²SCAN-D4": 0.8, "B2GP-PLYP-D3(BJ)": 0.86, "CCSD(T)": 0.91}], "agreement": {"margin": 0.05, "all methods": {"on_each_member's_sign": {"agree": 3, "disagree": 0}, "on_each_pair's_order": {"agree": 2, "disagree": 1}}, "PBE0-D3(BJ) against ωB97M-V": {"on_each_member's_sign": {"agree": 3, "disagree": 0}, "on_each_pair's_order": {"agree": 2, "disagree": 0, "too_close_to_tell": 1}, "mean_difference": -0.107, "mean_absolute_difference_as_percent_of_the_mean_size": 9.7, "mean_absolute_difference_in_changes_between_members_as_percent_of_their_mean_size": 27.9}, "r²SCAN-D4 against ωB97M-V": {"on_each_member's_sign": {"agree": 3, "disagree": 0}, "on_each_pair's_order": {"agree": 2, "disagree": 0, "too_close_to_tell": 1}, "mean_difference": -0.14, "mean_absolute_difference_as_percent_of_the_mean_size": 12.7, "mean_absolute_difference_in_changes_between_members_as_percent_of_their_mean_size": 49.2}, "B2GP-PLYP-D3(BJ) against ωB97M-V": {"on_each_member's_sign": {"agree": 3, "disagree": 0}, "on_each_pair's_order": {"agree": 2, "disagree": 0, "too_close_to_tell": 1}, "mean_difference": -0.0733, "mean_absolute_difference_as_percent_of_the_mean_size": 6.6, "mean_absolute_difference_in_changes_between_members_as_percent_of_their_mean_size": 4.9}, "CCSD(T) against ωB97M-V": {"on_each_member's_sign": {"agree": 3, "disagree": 0}, "on_each_pair's_order": {"agree": 2, "disagree": 0, "too_close_to_tell": 1}, "mean_difference": -0.0533, "mean_absolute_difference_as_percent_of_the_mean_size": 4.8, "mean_absolute_difference_in_changes_between_members_as_percent_of_their_mean_size": 13.1}}}]}